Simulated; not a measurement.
{"formula": "Sb(SeO3)F", "space_group": "P2_1/m", "property": "relaxed structure and formation energy", "method": {"name": "r²SCAN+rVV10", "program": "dft", "known_error": "On crystals of molecules or chains in our tests, it missed measured formation enthalpies by 0.07 eV per atom and volumes by 3% on average. Its competing phases and elements may have used any of our builds. Put on one zero, their energies agreed within 0.13 meV per atom in nine of ten, but about one magnetic run in fifty ended in another state."}, "notes": ["The values with spin–orbit coupling rest on a further run, with no atom moved. All the others leave it out.", "The hull is built from a list of measured and predicted phases of these elements, in the same method. Most of those were relaxed by a learned potential and then loosely by DFT, which in a few left the potential's cell as it was.", "A label such as O1 counts that element's sites, in the structure's order.", "Our list of phases has no other structure of this formula, so none was compared.", "The gap in r²SCAN+rVV10 is typically 20 to 30% too narrow, by our tests."], "structure": {"cell": {"a": 4.439, "b": 6.844, "c": 6.535, "beta": 100.81}, "sites": [["Sb", "2e", 0.152, 0.25, 0.3465], ["Se", "2e", 0.8163, 0.25, 0.8412], ["O", "2e", 0.1451, 0.25, 0.0339], ["O", "4f", 0.0944, 0.5665, 0.3112], ["F", "2e", 0.7015, 0.25, 0.2707]], "relaxed_in": "r²SCAN+rVV10", "before_relaxation": {"source": "a calculated one, made by putting other elements into a structure from the Materials Project or the Crystallography Open Database and relaxing it with the learned potential PET-OMat", "space_group": "P2_1/m", "cell": {"a": 4.762, "b": 7.025, "c": 6.721, "beta": 91.69}, "sites": [["Sb", "2e", 0.1004, 0.25, 0.3292], ["Se", "2e", 0.8493, 0.25, 0.8499], ["O", "2e", 0.1391, 0.25, 0.0219], ["O", "4f", 0.0574, 0.5675, 0.3065], ["F", "2e", 0.686, 0.25, 0.289]]}}, "values": {"formation_energy_eV_per_atom": -1.352, "energy_above_hull_meV_per_atom": 45, "cohesive_energy_eV_per_atom": 3.84, "band_gap_eV": 3.96, "gap_is_direct": false, "least_direct_gap_eV": 4.14, "density_g_per_cm3": 4.56, "volume_Å3_per_atom": 16.25, "magnetic_order": "none", "formation_energy_with_spin_orbit_eV_per_atom": -1.343, "band_gap_with_spin_orbit_eV": 3.93, "least_direct_gap_with_spin_orbit_eV": 4.08, "dimensions_of_bonding": 1, "is_polar": false, "nearest_neighbours_Å": {"Se–O": 1.7, "Sb–F": 1.97}, "neighbours": {"Sb": "2 F at 1.97 and 2.58 Å and 3 O (1 at 2.04 and 2 at 2.19 Å) [2 more O at 2.95 Å]", "Se": "3 O (2 at 1.70 and 1 at 1.74 Å) [SeO₃ trigonal pyramid]", "O1": "1 Se at 1.74 Å and 1 Sb at 2.04 Å (Se–O–Sb 125°)", "O2": "1 Se at 1.70 Å and 1 Sb at 2.19 Å (Se–O–Sb 139°)", "F": "2 Sb at 1.97 and 2.58 Å (155° apart)"}, "lowest_mixture_of_other_formulas": [{"formula": "SbO2", "space_group": "C2/c", "share_of_atoms": 0.417, "formation_energy_eV_per_atom": -1.571, "structure_is_from": "the Materials Project"}, {"formula": "SeO2", "space_group": "P4_2/mbc", "share_of_atoms": 0.333, "formation_energy_eV_per_atom": -0.753, "structure_is_from": "the Materials Project"}, {"formula": "SbSe2F6", "space_group": "P-1", "share_of_atoms": 0.25, "formation_energy_eV_per_atom": -1.968, "structure_is_by_analogy": true}], "energy_above_that_mixture_meV_per_atom": 45}, "notes_on_the_results": {"notes": ["DFT reaches this structure both by itself and after a learned potential has taken the relaxation's first steps. No distortion of lower symmetry was looked for, except any that an order of spins or orbitals brings, so the crystal may be unstable against one.", "Through its 3 O and 2 F, Sb shares corners with 2 Sb (Sb–F–Sb 155°) and 3 Se. Through its 3 O, Se shares corners with 3 Sb.", "The strongest bonds, judged by their lengths, form chains, and the shortest contact between those is Sb–F at 2.58 Å.", "The formation energy is relative to rhombohedral Sb, trigonal Se, O₂ molecules and F₂ molecules.", "No moments survive from a start with parallel spins.", "The band gap is indirect, from a point near k = (0.5, 0.4, −0.03) to a point near k = (0, 0.38, 0.5). The least direct gap lies at a point near k = (0.48, 0.42, −0.47). Here k is in the reciprocal axes of the conventional cell."]}, "run_times": {"relaxation_and_ground_state": ["r²SCAN+rVV10 single point, 3 runs (12 atoms): from 7 s (36 k-points) to 14 s (48 k-points, spin-polarised) on 4 vCPUs (AMD EPYC), summing to 35 s.", "r²SCAN+rVV10 relaxation, 2 runs (12 atoms): 10 s (216 k-points, 2 steps) and 14 s (40 k-points, 11 steps) on 16 vCPUs (AMD EPYC).", "r²SCAN+rVV10 relaxation, 2 runs (12 atoms): 14 s (24 k-points, 8 steps) and 14 s (36 k-points, 7 steps) on 4 vCPUs (AMD EPYC).", "r²SCAN+rVV10 single point with band energies (12 atoms, 48 k-points, bands at 125 k-points): 7 s on 16 vCPUs (AMD EPYC).", "r²SCAN+rVV10 single point with band energies, 2 runs (12 atoms, 48 k-points): 10 s (bands at 15 k-points) and 15 s (bands at 48 k-points) on 4 vCPUs (AMD EPYC).", "r²SCAN+rVV10+SOC single point with band energies (12 atoms, 36 k-points, bands at 16 k-points): 9 s on 16 vCPUs (AMD EPYC).", "Together these used 17 vCPU-minutes."]}}